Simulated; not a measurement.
{"formula": "Zn3V9O16", "space_group": "C2", "property": "altermagnetism and spin splitting", "method": {"name": "r²SCAN+U (U = 1 eV on V)", "program": "dft", "known_error": "Its classing of a given order agreed with a second analysis for all 137 antiferromagnets in our tests, so it is as sure as the calculated order and structure."}, "notes": ["The remaining notes are on the crystal's structure and ground state.", "In our tests on oxides, the gap in r²SCAN with a U missed measured ones by 0.5 eV on average, and was about as often too wide as too narrow.", "r²SCAN+U can choose the wrong magnetic order, or give one to a crystal that really has none.", "With a U, an order of the d orbitals can distort a crystal far more than it really does."], "structure": {"cell": {"a": 8.479, "b": 8.405, "c": 8.384, "beta": 90.53}, "sites": [["Zn", "2a", 0, 0, 0], ["Zn", "4c", 0.2451, 0.752, 0.7521], ["V", "2b", 0, 0.5093, 0.5], ["V", "4c", 0.1174, 0.1272, 0.62], ["V", "4c", 0.123, 0.3736, 0.8737], ["V", "4c", 0.1266, 0.6245, 0.1244], ["V", "4c", 0.1274, 0.8769, 0.3746], ["O", "4c", 0.1094, 0.613, 0.8805], ["O", "4c", 0.1142, 0.8808, 0.6099], ["O", "4c", 0.1209, 0.1128, 0.3777], ["O", "4c", 0.1206, 0.3862, 0.1115], ["O", "4c", 0.1267, 0.3749, 0.6329], ["O", "4c", 0.1326, 0.8621, 0.1366], ["O", "4c", 0.1368, 0.1357, 0.867], ["O", "4c", 0.1371, 0.6346, 0.3704]], "relaxed_in": "r²SCAN+U (U = 1 eV on V)", "starting_structure": "a guess, made by putting other elements into another crystal's structure, and relaxing or resizing it with learned potentials"}, "values": {"is_altermagnet": false, "largest_spin_moment_within_a_sphere_μB": 1.78}, "ground_state": {"method": "r²SCAN+U", "program": "dft", "energy_above_hull_meV_per_atom": 6, "magnetic_order": "antiferromagnetic"}, "notes_on_the_results": {"notes": ["In the calculated order, spins are parallel out to 2.82 Å, and opposed in all of the V2–V5 pairs at 2.95 Å and in none of the V2–V3 pairs at 2.97 Å. An element's sites are numbered as they come in the structure. The real crystal's pattern can be another.", "It isn't an altermagnet, since a translation takes one spin's atoms to the other's, which makes the two spins' bands the same at every k-point. None of the orders that were searched is one.", "The remaining notes are on the crystal's structure and ground state.", "The crystal's relaxation began in space group P-4m2 with 28 atoms in the primitive cell, and didn't keep that symmetry."]}}